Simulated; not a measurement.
{"formula": "Ni0.625Ge0.375O", "space_group": "Fm-3m", "property": "random alloy", "of": {"alloy": "Ni1-xGexO", "x": 0.375}, "method": {"name": "r²SCAN+U (U = 2.4 eV on Ni) on a special quasirandom cell of 64 atoms, at 0 K and without the entropy of mixing; the gap is HSE06's without spin–orbit coupling, from that cell's highest filled level to its lowest empty one", "program": "The DFT code, and icet 4.0 for the arrangement", "known_error": "In our tests on 44 magnetic insulators of 3d metals, HSE06 missed the measured gap, mostly an edge of absorption, by 0.7 eV on average, and was usually too wide."}, "notes": ["The gap is that of one small arrangement, whose outermost levels may lie on a few atoms, so it can differ in a larger cell.", "The cell's spins were started in the antiferromagnetic order that was found for NiO. No other start was tried, so a lower state may exist, and a real alloy's spins may be disordered. The mixing energy is taken from each end member's own lowest state, which for GeO has no moments.", "r²SCAN+U can choose the wrong magnetic order for an end member, or give one to a crystal that really has none.", "The distances are means over each shared site's 6 nearest atoms in the structure that is given, and leave out any bond that the cell has formed since.", "The formation energy is relative to diamond Ge, Ni's fitted energy and O₂'s fitted energy."], "caution": "Some of these results are doubtful; see the notes after them.", "values": {"band_gap_eV": 1.73, "mixing_energy_meV_per_atom": -64.2, "interaction_parameter_eV_per_shared_site": -0.548, "formation_energy_eV_per_atom": -1.041, "net_spin_moment_μB_per_atom": null, "mean_sizes_of_spin_moments_in_atomic_spheres_μB": {"Ni": 1.64}, "density_g_per_cm3": 5.84, "volume_Å3_per_atom": 11.37, "volume_above_vegards_law_percent": 8.1, "mean_lengths_of_the_given_structures_bonds_Å": {"Ni–O": 2.21, "Ge–O": 2.53}}, "structure": {"cell": {"a": 4.503}, "sites": [[{"Ni": 0.625, "Ge": 0.375}, "4a", 0, 0, 0], ["O", "4b", 0.5, 0.5, 0.5]], "relaxed_in": "r²SCAN+U", "starting_structure": "one between the relaxed NiO and GeO, both begun in the structure of NiO, which is a measured one from the Crystallography Open Database"}, "ground_state": {"method": "r²SCAN+U", "program": "dft", "energy_above_hull_meV_per_atom": 372}, "notes_on_the_results": {"notes": ["The cell didn't keep the structure that is given, since its atoms moved up to 1.1 Å from their sites and it was strained by 5%, so its values are those of a distorted form.", "By a learned potential, GeO would distort in this structure and gain 446 meV per atom. Its energy and volume leave that out, while the alloy's cell was free to distort, so the mixing energy may be too low, and the departure from Vegard's law may be the distortion's.", "Among measured and predicted phases the hull is of Ni2GeO4 (Fd-3m), GeO2 (P4_2/mnm) and Ni, and lies 436 meV per atom below the end members in this structure, from which the mixing energy is taken.", "The cell's net moment of 0.06 μB per atom doesn't count as a value, since it depends on how this one arrangement shares the atoms between the two directions of spin.", "The structure is the supercell's average, in NiO's symmetry, and the atoms lie up to 1.10 Å from its sites. A learned potential took the relaxation's first steps, and DFT finished it.", "The lowest calculated mixture of competing phases rests on the fitted energy of Ni, with which that metal's compounds are usually off by 0.1 eV for each of its atoms, and seldom by over 0.3. Alloys and other metal-rich compounds of Ni are left out in r²SCAN+U, and one of them might lower the mixture."]}, "run_times": {"this_property": ["r²SCAN+U single point, 10 runs: from 2 s (2 atoms, 8×8×8 k-mesh, light settings) to 7 s (4 atoms, 1,323 k-points, spin-polarised) on 4 vCPUs (Intel Xeon), summing to 35 s.", "r²SCAN+U relaxation, 2 runs (spin-polarised, 5 steps): 7 s (4 atoms, 256 k-points) and 10 s (2 atoms, 8×8×8 k-mesh) on 4 vCPUs (Intel Xeon).", "r²SCAN+U single point with band energies, 2 runs (4 atoms, 1,323 k-points, spin-polarised): 10 s (bands at 35 k-points) and 11 s (bands at 156 k-points) on 4 vCPUs (Intel Xeon).", "The learned potential PET-MAD, first guess at the structure, which DFT may not use (2 atoms): 16 s on 4 vCPUs (AMD EPYC).", "r²SCAN single point, 4 runs (2 atoms): from 4 s (9×9×9 k-mesh, spin-polarised, light settings) to 5 s (8×8×8 k-mesh, spin-polarised) on 4 vCPUs (Intel Xeon), summing to 18 s.", "r²SCAN relaxation, 5 runs (2 atoms): from 5 s (9×9×9 k-mesh, 6 steps) to 11 s (8×8×8 k-mesh, 7 steps) on 4 vCPUs (Intel Xeon), summing to 31 s.", "r²SCAN single point with band energies, 4 runs (2 atoms, 11×11×11 k-mesh): from 4 s (bands at 20 k-points) to 9 s (bands at 758 k-points) on 4 vCPUs (Intel Xeon), summing to 25 s.", "The learned potential PET-OMat, relaxations of the shaken end members, with the choice of their supercell (64 atoms): 1.9 min on 4 vCPUs (AMD EPYC).", "icet and the learned potential PET-OMat, search for a special quasirandom structure, and its relaxation to start DFT from (64 atoms): 61 s on 4 vCPUs (AMD EPYC).", "r²SCAN+U relaxation, unconverged, 2 runs (64 atoms, 64 k-points, spin-polarised, 6 steps): 16 to 23 min each on 16 vCPUs (Intel Xeon).", "r²SCAN+U relaxation (64 atoms, 64 k-points, spin-polarised, 8 steps): 18 min on 16 vCPUs (Intel Xeon).", "r²SCAN+U single point (64 atoms, 150 k-points, spin-polarised): 22 min on 16 vCPUs (Intel Xeon).", "r²SCAN+U single point with band energies, 2 runs (64 atoms, 150 k-points, spin-polarised): 22 min (bands at 78 k-points) and 25 min (bands at 21 k-points) on 16 vCPUs (Intel Xeon).", "HSE06 single point with band energies (64 atoms, 8 k-points, bands at 1 k-point, spin-polarised): 5.2 min on 32 vCPUs (Intel Xeon).", "Together these used 37 vCPU-hours.", "Its runs, timed or not, include those on its pure end members."]}}